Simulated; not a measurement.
{"material": "amorphous Sc₂Zr₂O₇ on GaN", "family": "amorphous insulators on GaN and silicon carbide", "design": {"channel": "GaN", "host": "Sc", "guest": "Zr", "share": 0.5, "nitrogen": 0}, "what": "one periodic stack of amorphous Sc₂Zr₂O₇ and GaN(0001), with two interfaces", "formula": "Ga120Sc20Zr20H18N120O79", "method": "Quenched from the melt with the learned potential PET-MAD, and partly relaxed in r²SCAN with the channel's inner planes held. The barriers use this stack's line-up, HSE06 edges for the channel, and dielectric-dependent PBE0 edges for the vibrating glass. The channel is two mirrored halves, whose backs are capped with hydrogen and face each other across a gap.", "check_against_measurements": {"summary": "Barriers for holes were compared with 18 photoemission values from three groups, mostly of simple oxides on GaN. A change of insulator within one group's values was 0.63 eV off, against 1.03 eV for predicting no change, but among the metal oxides alone it was hardly better than predicting no change. Barriers for electrons failed the same check (1.6 eV off, no better than no change), and oxynitrides, the interface's own dipole and the other properties are unchecked.", "properties": {"barrier for holes": {"bar": "missed, with an error in a change of 0.63 eV, where 0.5 was allowed and predicting no change gives 1.03", "least_change_taken_as_resolved": "0.65 eV"}}, "failed": {"barrier for electrons": "an error in a change of 1.63 eV, against a bar of 0.50 and 1.60 for predicting no change"}}, "known_limit": "Against 12 measured cases on GaN and SiC, ten of this method's conduction edges were within about 0.8 eV, as often high as low. MgO's was about 3 eV too low, and that of an oxide of Al and Ti 1.5 eV too high. So a change in the barrier for electrons between insulators was no better than predicting none.", "caveats": ["By our own rule, a cell is partly crystallised if its cations' strongest Bragg peak is over half a perfect crystal's. Glassy ones have 0.15 to 0.4 of it, and some lie between.", "The hybrid's gaps of these glasses can miss those of real films by about 2 eV either way. Silica's is 9.9 eV against a measured 8.9 (Afanas'ev and Stesmans, 2000), and MgO's barriers on GaN are 2.3 eV for holes and 0.1 for electrons, against a measured 1.2 and 2.8 (Supardan and colleagues, 2019)."], "against_photoemission": "This very pair wasn't compared. In the check's ZrO₂ on GaN, the insulator's conduction edge over the channel's valence edge is 0.32 eV below one group's measured value, and the barrier for holes is 0.75 eV above one group's measured value. This design may miss by another amount.", "quench_ps": 13.8, "partly_crystallised": false, "strongest_bragg_peak_of_the_cations": 0.267, "barriers_ev": {"electrons": 1.933, "holes": 0.709}, "r2scan_gap_at_one_k_point_ev": 1.723, "largest_force_left_ev_angstrom": 0.096, "structure_from_learned_potential": {"lattice_angstrom": [[9.567, 5.524, 0.0], [-9.567, 5.524, 0.0], [0.0, 0.0, 46.907]], "sites_fractional": [["Ga", 0.9978, 0.5009, 0.5972], ["Ga", 0.1663, 0.8321, 0.5983], ["Ga", 0.0006, 0.0043, 0.5982], ["Ga", 0.1672, 0.3374, 0.598], ["Ga", 0.3312, 0.667, 0.5981], ["Ga", 0.3338, 0.1677, 0.5994], ["Ga", 0.4974, 0.4996, 0.5973], ["Ga", 0.6675, 0.8349, 0.599], ["Ga", 0.4992, 0.0019, 0.5981], ["Ga", 0.666, 0.3364, 0.5988], ["Ga", 0.8306, 0.6686, 0.5979], ["Ga", 0.8342, 0.1681, 0.598], ["N", 0.1649, 0.667, 0.5839], ["N", 0.3327, 0.0001, 0.5846], ["N", 0.1694, 0.171, 0.5847], ["N", 0.3324, 0.5023, 0.5842], ["N", 0.5001, 0.8348, 0.5854], ["N", 0.4991, 0.3332, 0.5847], ["N", 0.665, 0.6686, 0.5842], ["N", 0.8327, 0.9998, 0.5844], ["N", 0.6663, 0.1689, 0.5852], ["N", 0.831, 0.5016, 0.5844], ["N", 0.9998, 0.8351, 0.5853], ["N", 0.9986, 0.3345, 0.584], ["Ga", 0.1666, 0.6669, 0.5426], ["Ga", 0.3333, 0.0001, 0.543], ["Ga", 0.1675, 0.1674, 0.5431], ["Ga", 0.333, 0.5003, 0.5427], ["Ga", 0.5003, 0.8335, 0.5432], ["Ga", 0.4997, 0.3328, 0.5431], ["Ga", 0.6666, 0.6673, 0.5428], ["Ga", 0.8332, 0.9996, 0.5429], ["Ga", 0.6667, 0.1671, 0.5432], ["Ga", 0.8328, 0.5, 0.5428], ["Ga", 0.0001, 0.8336, 0.5432], ["Ga", 0.9999, 0.3333, 0.5427], ["N", 0.0, 0.5, 0.5291], ["N", 0.1667, 0.8333, 0.5291], ["N", 0.0, 0.0, 0.5291], ["N", 0.1667, 0.3333, 0.5291], ["N", 0.3333, 0.6667, 0.5291], ["N", 0.3333, 0.1667, 0.5291], ["N", 0.5, 0.5, 0.5291], ["N", 0.6667, 0.8333, 0.5291], ["N", 0.5, 0.0, 0.5291], ["N", 0.6667, 0.3333, 0.5291], ["N", 0.8333, 0.6667, 0.5291], ["N", 0.8333, 0.1667, 0.5291], ["Ga", 0.0, 0.5, 0.4874], ["Ga", 0.1667, 0.8333, 0.4874], ["Ga", 0.0, 0.0, 0.4874], ["Ga", 0.1667, 0.3333, 0.4874], ["Ga", 0.3333, 0.6667, 0.4874], ["Ga", 0.3333, 0.1667, 0.4874], ["Ga", 0.5, 0.5, 0.4874], ["Ga", 0.6667, 0.8333, 0.4874], ["Ga", 0.5, 0.0, 0.4874], ["Ga", 0.6667, 0.3333, 0.4874], ["Ga", 0.8333, 0.6667, 0.4874], ["Ga", 0.8333, 0.1667, 0.4874], ["N", 0.1667, 0.6667, 0.4738], ["N", 0.3333, 1.0, 0.4738], ["N", 0.1667, 0.1667, 0.4738], ["N", 0.3333, 0.5, 0.4738], ["N", 0.5, 0.8333, 0.4738], ["N", 0.5, 0.3333, 0.4738], ["N", 0.6667, 0.6667, 0.4738], ["N", 0.8333, 1.0, 0.4738], ["N", 0.6667, 0.1667, 0.4738], ["N", 0.8333, 0.5, 0.4738], ["N", 0.0, 0.8333, 0.4738], ["N", 1.0, 0.3333, 0.4738], ["Ga", 0.1667, 0.6667, 0.4321], ["Ga", 0.3333, 1.0, 0.4321], ["Ga", 0.1667, 0.1667, 0.4321], ["Ga", 0.3333, 0.5, 0.4321], ["Ga", 0.5, 0.8333, 0.4321], ["Ga", 0.5, 0.3333, 0.4321], ["Ga", 0.6667, 0.6667, 0.4321], ["Ga", 0.8333, 1.0, 0.4321], ["Ga", 0.6667, 0.1667, 0.4321], ["Ga", 0.8333, 0.5, 0.4321], ["Ga", 0.0, 0.8333, 0.4321], ["Ga", 1.0, 0.3333, 0.4321], ["N", 0.0, 0.5, 0.4184], ["N", 0.1667, 0.8333, 0.4184], ["N", 0.0, 0.0, 0.4184], ["N", 0.1667, 0.3333, 0.4184], ["N", 0.3333, 0.6667, 0.4184], ["N", 0.3333, 0.1667, 0.4184], ["N", 0.5, 0.5, 0.4184], ["N", 0.6667, 0.8333, 0.4184], ["N", 0.5, 0.0, 0.4184], ["N", 0.6667, 0.3333, 0.4184], ["N", 0.8333, 0.6667, 0.4184], ["N", 0.8333, 0.1667, 0.4184], ["Ga", 0.0, 0.5, 0.3767], ["Ga", 0.1667, 0.8333, 0.3767], ["Ga", 0.0, 0.0, 0.3767], ["Ga", 0.1667, 0.3333, 0.3767], ["Ga", 0.3333, 0.6667, 0.3767], ["Ga", 0.3333, 0.1667, 0.3767], ["Ga", 0.5, 0.5, 0.3767], ["Ga", 0.6667, 0.8333, 0.3767], ["Ga", 0.5, 0.0, 0.3767], ["Ga", 0.6667, 0.3333, 0.3767], ["Ga", 0.8333, 0.6667, 0.3767], ["Ga", 0.8333, 0.1667, 0.3767], ["N", 0.1667, 0.6667, 0.363], ["N", 0.3333, 1.0, 0.363], ["N", 0.1667, 0.1667, 0.363], ["N", 0.3333, 0.5, 0.363], ["N", 0.5, 0.8333, 0.363], ["N", 0.5, 0.3333, 0.363], ["N", 0.6667, 0.6667, 0.363], ["N", 0.8333, 1.0, 0.363], ["N", 0.6667, 0.1667, 0.363], ["N", 0.8333, 0.5, 0.363], ["N", 0.0, 0.8333, 0.363], ["N", 1.0, 0.3333, 0.363], ["H", 0.3333, 1.0, 0.3413], ["H", 0.1667, 0.1667, 0.3413], ["H", 0.3333, 0.5, 0.3413], ["H", 0.5, 0.8333, 0.3413], ["H", 0.6667, 0.6667, 0.3413], ["H", 0.6667, 0.1667, 0.3413], ["H", 0.8333, 0.5, 0.3413], ["H", 0.0, 0.8333, 0.3413], ["H", 1.0, 0.3333, 0.3413], ["Ga", 0.0049, 0.4995, 0.0067], ["Ga", 0.1717, 0.8341, 0.0009], ["Ga", 0.0017, 0.9933, 0.0012], ["Ga", 0.1714, 0.3301, 0.9966], ["Ga", 0.3392, 0.6647, 0.0], ["Ga", 0.3439, 0.1682, 0.0003], ["Ga", 0.5028, 0.5037, 0.001], ["Ga", 0.6703, 0.8341, 0.9977], ["Ga", 0.5003, 0.9949, 0.9984], ["Ga", 0.6632, 0.3285, 0.0063], ["Ga", 0.8391, 0.6705, 0.0008], ["Ga", 0.8406, 0.1616, 0.999], ["N", 0.1709, 0.6654, 0.0143], ["N", 0.3386, 0.9997, 0.014], ["N", 0.1727, 0.1661, 0.0122], ["N", 0.3313, 0.4946, 0.0137], ["N", 0.5036, 0.8313, 0.0138], ["N", 0.5046, 0.3398, 0.0157], ["N", 0.6713, 0.6686, 0.0138], ["N", 0.8362, 0.9965, 0.0144], ["N", 0.671, 0.1643, 0.0123], ["N", 0.8347, 0.4971, 0.0132], ["N", 0.0056, 0.8306, 0.0153], ["N", 0.0054, 0.3318, 0.0126], ["Ga", 0.1693, 0.6686, 0.0562], ["Ga", 0.3345, 0.0002, 0.0553], ["Ga", 0.1676, 0.167, 0.0546], ["Ga", 0.3324, 0.4989, 0.0551], ["Ga", 0.5012, 0.833, 0.0549], ["Ga", 0.499, 0.3344, 0.0568], ["Ga", 0.6669, 0.6679, 0.0551], ["Ga", 0.8329, 0.998, 0.0553], ["Ga", 0.6668, 0.1639, 0.0554], ["Ga", 0.8334, 0.5012, 0.0567], ["Ga", 0.001, 0.8336, 0.056], ["Ga", 0.0012, 0.331, 0.0555], ["N", 0.0, 0.5, 0.069], ["N", 0.1667, 0.8333, 0.069], ["N", 0.0, 0.0, 0.069], ["N", 0.1667, 0.3333, 0.069], ["N", 0.3333, 0.6667, 0.069], ["N", 0.3333, 0.1667, 0.069], ["N", 0.5, 0.5, 0.069], ["N", 0.6667, 0.8333, 0.069], ["N", 0.5, 0.0, 0.069], ["N", 0.6667, 0.3333, 0.069], ["N", 0.8333, 0.6667, 0.069], ["N", 0.8333, 0.1667, 0.069], ["Ga", 0.0, 0.5, 0.1107], ["Ga", 0.1667, 0.8333, 0.1107], ["Ga", 0.0, 0.0, 0.1107], ["Ga", 0.1667, 0.3333, 0.1107], ["Ga", 0.3333, 0.6667, 0.1107], ["Ga", 0.3333, 0.1667, 0.1107], ["Ga", 0.5, 0.5, 0.1107], ["Ga", 0.6667, 0.8333, 0.1107], ["Ga", 0.5, 0.0, 0.1107], ["Ga", 0.6667, 0.3333, 0.1107], ["Ga", 0.8333, 0.6667, 0.1107], ["Ga", 0.8333, 0.1667, 0.1107], ["N", 0.1667, 0.6667, 0.1244], ["N", 0.3333, 1.0, 0.1244], ["N", 0.1667, 0.1667, 0.1244], ["N", 0.3333, 0.5, 0.1244], ["N", 0.5, 0.8333, 0.1244], ["N", 0.5, 0.3333, 0.1244], ["N", 0.6667, 0.6667, 0.1244], ["N", 0.8333, 1.0, 0.1244], ["N", 0.6667, 0.1667, 0.1244], ["N", 0.8333, 0.5, 0.1244], ["N", 0.0, 0.8333, 0.1244], ["N", 1.0, 0.3333, 0.1244], ["Ga", 0.1667, 0.6667, 0.1661], ["Ga", 0.3333, 1.0, 0.1661], ["Ga", 0.1667, 0.1667, 0.1661], ["Ga", 0.3333, 0.5, 0.1661], ["Ga", 0.5, 0.8333, 0.1661], ["Ga", 0.5, 0.3333, 0.1661], ["Ga", 0.6667, 0.6667, 0.1661], ["Ga", 0.8333, 1.0, 0.1661], ["Ga", 0.6667, 0.1667, 0.1661], ["Ga", 0.8333, 0.5, 0.1661], ["Ga", 0.0, 0.8333, 0.1661], ["Ga", 1.0, 0.3333, 0.1661], ["N", 0.0, 0.5, 0.1798], ["N", 0.1667, 0.8333, 0.1798], ["N", 0.0, 0.0, 0.1798], ["N", 0.1667, 0.3333, 0.1798], ["N", 0.3333, 0.6667, 0.1798], ["N", 0.3333, 0.1667, 0.1798], ["N", 0.5, 0.5, 0.1798], ["N", 0.6667, 0.8333, 0.1798], ["N", 0.5, 0.0, 0.1798], ["N", 0.6667, 0.3333, 0.1798], ["N", 0.8333, 0.6667, 0.1798], ["N", 0.8333, 0.1667, 0.1798], ["Ga", 0.0, 0.5, 0.2215], ["Ga", 0.1667, 0.8333, 0.2215], ["Ga", 0.0, 0.0, 0.2215], ["Ga", 0.1667, 0.3333, 0.2215], ["Ga", 0.3333, 0.6667, 0.2215], ["Ga", 0.3333, 0.1667, 0.2215], ["Ga", 0.5, 0.5, 0.2215], ["Ga", 0.6667, 0.8333, 0.2215], ["Ga", 0.5, 0.0, 0.2215], ["Ga", 0.6667, 0.3333, 0.2215], ["Ga", 0.8333, 0.6667, 0.2215], ["Ga", 0.8333, 0.1667, 0.2215], ["N", 0.1667, 0.6667, 0.2351], ["N", 0.3333, 1.0, 0.2351], ["N", 0.1667, 0.1667, 0.2351], ["N", 0.3333, 0.5, 0.2351], ["N", 0.5, 0.8333, 0.2351], ["N", 0.5, 0.3333, 0.2351], ["N", 0.6667, 0.6667, 0.2351], ["N", 0.8333, 1.0, 0.2351], ["N", 0.6667, 0.1667, 0.2351], ["N", 0.8333, 0.5, 0.2351], ["N", 0.0, 0.8333, 0.2351], ["N", 1.0, 0.3333, 0.2351], ["H", 0.3333, 1.0, 0.2569], ["H", 0.1667, 0.1667, 0.2569], ["H", 0.3333, 0.5, 0.2569], ["H", 0.5, 0.8333, 0.2569], ["H", 0.6667, 0.6667, 0.2569], ["H", 0.6667, 0.1667, 0.2569], ["H", 0.8333, 0.5, 0.2569], ["H", 0.0, 0.8333, 0.2569], ["H", 1.0, 0.3333, 0.2569], ["O", 0.8523, 0.6765, 0.9623], ["Sc", 0.6906, 0.0148, 0.9358], ["O", 0.5462, 0.8331, 0.848], ["O", 0.7475, 0.8434, 0.7966], ["O", 0.496, 0.5055, 0.6362], ["O", 0.1006, 0.9957, 0.9117], ["O", 0.5567, 0.9227, 0.7977], ["O", 0.1784, 0.8194, 0.9624], ["O", 0.2015, 0.1247, 0.8563], ["O", 0.8452, 0.7746, 0.9114], ["O", 0.3775, 0.3447, 0.9128], ["O", 0.1736, 0.3198, 0.9559], ["Zr", 0.3671, 0.8486, 0.8219], ["Sc", 0.3462, 0.8169, 0.9362], ["Zr", 0.1027, 0.1564, 0.8251], ["O", 0.3958, 0.0797, 0.9058], ["O", 0.677, 0.2137, 0.9179], ["O", 0.4343, 0.2041, 0.9662], ["Sc", 0.1075, 0.6337, 0.8838], ["Sc", 0.836, 0.5142, 0.6592], ["O", 0.0563, 0.7916, 0.8651], ["Sc", 0.4206, 0.6932, 0.7124], ["O", 0.2635, 0.6627, 0.8516], ["Zr", 0.8929, 0.6767, 0.7203], ["O", 0.528, 0.625, 0.9085], ["O", 0.8591, 0.0556, 0.9114], ["Sc", 0.5104, 0.0107, 0.7613], ["Zr", 0.1845, 0.9012, 0.7743], ["Sc", 0.1348, 0.4972, 0.6596], ["O", 0.721, 0.5675, 0.689], ["Zr", 0.5629, 0.7502, 0.7766], ["O", 0.734, 0.5038, 0.7436], ["Sc", 0.7865, 0.3733, 0.7643], ["O", 0.364, 0.3084, 0.7416], ["O", 0.9294, 0.444, 0.8687], ["O", 0.3258, 0.0029, 0.6838], ["O", 0.5845, 0.3098, 0.8774], ["O", 0.3842, 0.6156, 0.7968], ["O", 0.185, 0.7592, 0.8011], ["Zr", 0.9634, 0.9899, 0.7126], ["O", 0.5143, 0.8356, 0.7447], ["O", 0.0254, 0.0308, 0.6371], ["O", 0.8067, 0.6535, 0.6373], ["O", 0.7238, 0.1321, 0.8511], ["Sc", 0.5611, 0.4645, 0.7197], ["O", 0.8516, 0.8245, 0.7414], ["O", 0.6664, 0.341, 0.6392], ["O", 0.6684, 0.8301, 0.6393], ["O", 0.9555, 0.5626, 0.695], ["O", 0.0809, 0.9947, 0.7988], ["Sc", 0.9208, 0.982, 0.7736], ["Sc", 0.8421, 0.209, 0.7163], ["O", 0.8656, 0.1425, 0.9615], ["Sc", 0.7882, 0.4129, 0.9002], ["O", 0.5065, 0.592, 0.6958], ["O", 0.9094, 0.1249, 0.8082], ["Sc", 0.6851, 0.6676, 0.9393], ["Zr", 0.538, 0.4674, 0.8803], ["O", 0.0086, 0.9713, 0.9626], ["O", 0.1793, 0.8393, 0.6381], ["O", 0.2552, 0.5342, 0.7396], ["Zr", 0.0242, 0.7914, 0.9334], ["Zr", 0.322, 0.4364, 0.7643], ["O", 0.2449, 0.3283, 0.8019], ["Sc", 0.6794, 0.0062, 0.6622], ["O", 0.6784, 0.8357, 0.9585], ["Zr", 0.6325, 0.6485, 0.6592], ["O", 0.3294, 0.6498, 0.9612], ["Sc", 0.0881, 0.5527, 0.724], ["Sc", 0.0097, 0.1861, 0.6592], ["O", 0.3427, 0.1498, 0.6385], ["Sc", 0.1552, 0.9879, 0.6585], ["Zr", 0.0179, 0.1101, 0.9347], ["O", 0.153, 0.3526, 0.6372], ["O", 0.909, 0.0992, 0.7427], ["Zr", 0.8941, 0.3093, 0.8363], ["O", 0.3366, 0.9905, 0.7417], ["O", 0.1486, 0.1242, 0.6905], ["O", 0.2019, 0.814, 0.9082], ["O", 0.5228, 0.5755, 0.7545], ["O", 0.9387, 0.3834, 0.742], ["O", 0.1188, 0.0237, 0.744], ["Zr", 0.2269, 0.987, 0.8793], ["O", 0.8793, 0.9519, 0.8511], ["O", 0.4097, 0.5164, 0.8588], ["Zr", 0.7284, 0.9657, 0.8296], ["O", 0.4861, 0.2774, 0.698], ["O", 0.982, 0.8407, 0.6908], ["O", 0.5063, 0.8537, 0.6845], ["O", 0.5179, 0.9014, 0.9057], ["O", 0.4992, 0.5235, 0.9622], ["O", 0.3072, 0.6689, 0.6372], ["Zr", 0.4967, 0.2578, 0.9272], ["Zr", 0.2991, 0.124, 0.7185], ["O", 0.0623, 0.7117, 0.745], ["O", 0.8382, 0.15, 0.6368], ["O", 0.9611, 0.5919, 0.9159], ["O", 0.2399, 0.6605, 0.6916], ["O", 0.9887, 0.506, 0.6366], ["O", 0.5074, 0.9708, 0.9603], ["O", 0.843, 0.3808, 0.8045], ["O", 0.3773, 0.0057, 0.7941], ["O", 0.5043, 0.0025, 0.6391], ["O", 0.6718, 0.1624, 0.6855], ["Sc", 0.5567, 0.085, 0.8811], ["O", 0.2709, 0.6064, 0.9084], ["Zr", 0.3426, 0.499, 0.9343], ["Zr", 0.5191, 0.1847, 0.6643], ["Zr", 0.8763, 0.7897, 0.8698], ["O", 0.3809, 0.9702, 0.8554], ["O", 0.0224, 0.3403, 0.6886], ["O", 0.0866, 0.3297, 0.843], ["Zr", 0.336, 0.8304, 0.6631], ["Sc", 0.2717, 0.4979, 0.8313], ["O", 0.6569, 0.4702, 0.9207], ["Sc", 0.4402, 0.7095, 0.8803], ["O", 0.6748, 0.1809, 0.7493], ["O", 0.8482, 0.0487, 0.6882], ["O", 0.7167, 0.6075, 0.8614]]}, "structure_after_r2scan": {"lattice_angstrom": [[9.567, 5.524, 0.0], [-9.567, 5.524, 0.0], [0.0, 0.0, 46.907]], "sites_fractional": [["Ga", 0.9973, 0.5006, 0.5972], ["Ga", 0.1659, 0.8322, 0.5982], ["Ga", 0.0005, 0.0043, 0.5977], ["Ga", 0.1665, 0.3374, 0.598], ["Ga", 0.3303, 0.6671, 0.5983], ["Ga", 0.3334, 0.1676, 0.5991], ["Ga", 0.4975, 0.4998, 0.5969], ["Ga", 0.6673, 0.8351, 0.5984], ["Ga", 0.4983, 0.0015, 0.5981], ["Ga", 0.6656, 0.3361, 0.5988], ["Ga", 0.8304, 0.6682, 0.5978], ["Ga", 0.8333, 0.1674, 0.5976], ["N", 0.1642, 0.6669, 0.5839], ["N", 0.3322, 0.9999, 0.5844], ["N", 0.1694, 0.1716, 0.5846], ["N", 0.3321, 0.5028, 0.5842], ["N", 0.4993, 0.8347, 0.5852], ["N", 0.4991, 0.3332, 0.5846], ["N", 0.665, 0.6687, 0.5839], ["N", 0.8326, 0.9998, 0.584], ["N", 0.6654, 0.1686, 0.5851], ["N", 0.8306, 0.5011, 0.5843], ["N", 0.9996, 0.8349, 0.5852], ["N", 0.9981, 0.3345, 0.5839], ["Ga", 0.1664, 0.6669, 0.5428], ["Ga", 0.3332, 0.0001, 0.5431], ["Ga", 0.1676, 0.1677, 0.5431], ["Ga", 0.3329, 0.5004, 0.5428], ["Ga", 0.5, 0.8335, 0.5433], ["Ga", 0.4998, 0.3329, 0.5431], ["Ga", 0.6667, 0.6673, 0.5428], ["Ga", 0.8332, 0.9997, 0.5428], ["Ga", 0.6665, 0.1671, 0.5432], ["Ga", 0.8327, 0.5, 0.5429], ["Ga", 0.0001, 0.8336, 0.5433], ["Ga", 0.9999, 0.3335, 0.5428], ["N", 0.0, 0.5, 0.5291], ["N", 0.1667, 0.8333, 0.5291], ["N", 0.0, 0.0, 0.5291], ["N", 0.1667, 0.3333, 0.5291], ["N", 0.3333, 0.6667, 0.5291], ["N", 0.3333, 0.1667, 0.5291], ["N", 0.5, 0.5, 0.5291], ["N", 0.6667, 0.8333, 0.5291], ["N", 0.5, 0.0, 0.5291], ["N", 0.6667, 0.3333, 0.5291], ["N", 0.8333, 0.6667, 0.5291], ["N", 0.8333, 0.1667, 0.5291], ["Ga", 0.0, 0.5, 0.4874], ["Ga", 0.1667, 0.8333, 0.4874], ["Ga", 0.0, 0.0, 0.4874], ["Ga", 0.1667, 0.3333, 0.4874], ["Ga", 0.3333, 0.6667, 0.4874], ["Ga", 0.3333, 0.1667, 0.4874], ["Ga", 0.5, 0.5, 0.4874], ["Ga", 0.6667, 0.8333, 0.4874], ["Ga", 0.5, 0.0, 0.4874], ["Ga", 0.6667, 0.3333, 0.4874], ["Ga", 0.8333, 0.6667, 0.4874], ["Ga", 0.8333, 0.1667, 0.4874], ["N", 0.1667, 0.6667, 0.4738], ["N", 0.3333, 1.0, 0.4738], ["N", 0.1667, 0.1667, 0.4738], ["N", 0.3333, 0.5, 0.4738], ["N", 0.5, 0.8333, 0.4738], ["N", 0.5, 0.3333, 0.4738], ["N", 0.6667, 0.6667, 0.4738], ["N", 0.8333, 1.0, 0.4738], ["N", 0.6667, 0.1667, 0.4738], ["N", 0.8333, 0.5, 0.4738], ["N", 0.0, 0.8333, 0.4738], ["N", 1.0, 0.3333, 0.4738], ["Ga", 0.1667, 0.6667, 0.4321], ["Ga", 0.3333, 1.0, 0.4321], ["Ga", 0.1667, 0.1667, 0.4321], ["Ga", 0.3333, 0.5, 0.4321], ["Ga", 0.5, 0.8333, 0.4321], ["Ga", 0.5, 0.3333, 0.4321], ["Ga", 0.6667, 0.6667, 0.4321], ["Ga", 0.8333, 1.0, 0.4321], ["Ga", 0.6667, 0.1667, 0.4321], ["Ga", 0.8333, 0.5, 0.4321], ["Ga", 0.0, 0.8333, 0.4321], ["Ga", 1.0, 0.3333, 0.4321], ["N", 0.0, 0.5, 0.4184], ["N", 0.1667, 0.8333, 0.4184], ["N", 0.0, 0.0, 0.4184], ["N", 0.1667, 0.3333, 0.4184], ["N", 0.3333, 0.6667, 0.4184], ["N", 0.3333, 0.1667, 0.4184], ["N", 0.5, 0.5, 0.4184], ["N", 0.6667, 0.8333, 0.4184], ["N", 0.5, 0.0, 0.4184], ["N", 0.6667, 0.3333, 0.4184], ["N", 0.8333, 0.6667, 0.4184], ["N", 0.8333, 0.1667, 0.4184], ["Ga", 0.0, 0.5, 0.3767], ["Ga", 0.1667, 0.8333, 0.3767], ["Ga", 0.0, 0.0, 0.3767], ["Ga", 0.1667, 0.3333, 0.3767], ["Ga", 0.3333, 0.6667, 0.3767], ["Ga", 0.3333, 0.1667, 0.3767], ["Ga", 0.5, 0.5, 0.3767], ["Ga", 0.6667, 0.8333, 0.3767], ["Ga", 0.5, 0.0, 0.3767], ["Ga", 0.6667, 0.3333, 0.3767], ["Ga", 0.8333, 0.6667, 0.3767], ["Ga", 0.8333, 0.1667, 0.3767], ["N", 0.1667, 0.6667, 0.363], ["N", 0.3333, 1.0, 0.363], ["N", 0.1667, 0.1667, 0.363], ["N", 0.3333, 0.5, 0.363], ["N", 0.5, 0.8333, 0.363], ["N", 0.5, 0.3333, 0.363], ["N", 0.6667, 0.6667, 0.363], ["N", 0.8333, 1.0, 0.363], ["N", 0.6667, 0.1667, 0.363], ["N", 0.8333, 0.5, 0.363], ["N", 0.0, 0.8333, 0.363], ["N", 1.0, 0.3333, 0.363], ["H", 0.3333, 1.0, 0.3413], ["H", 0.1667, 0.1667, 0.3413], ["H", 0.3333, 0.5, 0.3413], ["H", 0.5, 0.8333, 0.3413], ["H", 0.6667, 0.6667, 0.3413], ["H", 0.6667, 0.1667, 0.3413], ["H", 0.8333, 0.5, 0.3413], ["H", 0.0, 0.8333, 0.3413], ["H", 1.0, 0.3333, 0.3413], ["Ga", 0.0029, 0.4996, 0.0065], ["Ga", 0.1684, 0.8338, 0.0005], ["Ga", 0.9989, 0.9935, 0.0007], ["Ga", 0.1682, 0.3299, 0.9963], ["Ga", 0.3365, 0.6649, 0.9995], ["Ga", 0.341, 0.1686, 0.0002], ["Ga", 0.4993, 0.5033, 0.0003], ["Ga", 0.6674, 0.8346, 0.9974], ["Ga", 0.4967, 0.9947, 0.9982], ["Ga", 0.6598, 0.3283, 0.0055], ["Ga", 0.8357, 0.6703, 0.0002], ["Ga", 0.8365, 0.1616, 0.9987], ["N", 0.169, 0.666, 0.0142], ["N", 0.3354, 0.9996, 0.0139], ["N", 0.1698, 0.1661, 0.0121], ["N", 0.3285, 0.4947, 0.0134], ["N", 0.501, 0.8313, 0.0136], ["N", 0.5021, 0.3401, 0.0157], ["N", 0.6681, 0.6685, 0.0134], ["N", 0.8338, 0.9969, 0.0141], ["N", 0.6677, 0.1642, 0.0123], ["N", 0.8324, 0.4971, 0.0131], ["N", 0.0024, 0.8305, 0.015], ["N", 0.0025, 0.3312, 0.0126], ["Ga", 0.1694, 0.6688, 0.056], ["Ga", 0.3341, 0.0, 0.0551], ["Ga", 0.1672, 0.167, 0.0544], ["Ga", 0.3321, 0.499, 0.0548], ["Ga", 0.5009, 0.833, 0.0547], ["Ga", 0.4988, 0.3347, 0.0566], ["Ga", 0.6665, 0.6679, 0.0548], ["Ga", 0.8326, 0.998, 0.0551], ["Ga", 0.6665, 0.164, 0.0551], ["Ga", 0.8328, 0.5011, 0.0563], ["Ga", 0.0007, 0.8336, 0.0557], ["Ga", 0.001, 0.3309, 0.0553], ["N", 0.0, 0.5, 0.069], ["N", 0.1667, 0.8333, 0.069], ["N", 0.0, 0.0, 0.069], ["N", 0.1667, 0.3333, 0.069], ["N", 0.3333, 0.6667, 0.069], ["N", 0.3333, 0.1667, 0.069], ["N", 0.5, 0.5, 0.069], ["N", 0.6667, 0.8333, 0.069], ["N", 0.5, 0.0, 0.069], ["N", 0.6667, 0.3333, 0.069], ["N", 0.8333, 0.6667, 0.069], ["N", 0.8333, 0.1667, 0.069], ["Ga", 0.0, 0.5, 0.1107], ["Ga", 0.1667, 0.8333, 0.1107], ["Ga", 0.0, 0.0, 0.1107], ["Ga", 0.1667, 0.3333, 0.1107], ["Ga", 0.3333, 0.6667, 0.1107], ["Ga", 0.3333, 0.1667, 0.1107], ["Ga", 0.5, 0.5, 0.1107], ["Ga", 0.6667, 0.8333, 0.1107], ["Ga", 0.5, 0.0, 0.1107], ["Ga", 0.6667, 0.3333, 0.1107], ["Ga", 0.8333, 0.6667, 0.1107], ["Ga", 0.8333, 0.1667, 0.1107], ["N", 0.1667, 0.6667, 0.1244], ["N", 0.3333, 1.0, 0.1244], ["N", 0.1667, 0.1667, 0.1244], ["N", 0.3333, 0.5, 0.1244], ["N", 0.5, 0.8333, 0.1244], ["N", 0.5, 0.3333, 0.1244], ["N", 0.6667, 0.6667, 0.1244], ["N", 0.8333, 1.0, 0.1244], ["N", 0.6667, 0.1667, 0.1244], ["N", 0.8333, 0.5, 0.1244], ["N", 0.0, 0.8333, 0.1244], ["N", 1.0, 0.3333, 0.1244], ["Ga", 0.1667, 0.6667, 0.1661], ["Ga", 0.3333, 1.0, 0.1661], ["Ga", 0.1667, 0.1667, 0.1661], ["Ga", 0.3333, 0.5, 0.1661], ["Ga", 0.5, 0.8333, 0.1661], ["Ga", 0.5, 0.3333, 0.1661], ["Ga", 0.6667, 0.6667, 0.1661], ["Ga", 0.8333, 1.0, 0.1661], ["Ga", 0.6667, 0.1667, 0.1661], ["Ga", 0.8333, 0.5, 0.1661], ["Ga", 0.0, 0.8333, 0.1661], ["Ga", 1.0, 0.3333, 0.1661], ["N", 0.0, 0.5, 0.1798], ["N", 0.1667, 0.8333, 0.1798], ["N", 0.0, 0.0, 0.1798], ["N", 0.1667, 0.3333, 0.1798], ["N", 0.3333, 0.6667, 0.1798], ["N", 0.3333, 0.1667, 0.1798], ["N", 0.5, 0.5, 0.1798], ["N", 0.6667, 0.8333, 0.1798], ["N", 0.5, 0.0, 0.1798], ["N", 0.6667, 0.3333, 0.1798], ["N", 0.8333, 0.6667, 0.1798], ["N", 0.8333, 0.1667, 0.1798], ["Ga", 0.0, 0.5, 0.2215], ["Ga", 0.1667, 0.8333, 0.2215], ["Ga", 0.0, 0.0, 0.2215], ["Ga", 0.1667, 0.3333, 0.2215], ["Ga", 0.3333, 0.6667, 0.2215], ["Ga", 0.3333, 0.1667, 0.2215], ["Ga", 0.5, 0.5, 0.2215], ["Ga", 0.6667, 0.8333, 0.2215], ["Ga", 0.5, 0.0, 0.2215], ["Ga", 0.6667, 0.3333, 0.2215], ["Ga", 0.8333, 0.6667, 0.2215], ["Ga", 0.8333, 0.1667, 0.2215], ["N", 0.1667, 0.6667, 0.2351], ["N", 0.3333, 1.0, 0.2351], ["N", 0.1667, 0.1667, 0.2351], ["N", 0.3333, 0.5, 0.2351], ["N", 0.5, 0.8333, 0.2351], ["N", 0.5, 0.3333, 0.2351], ["N", 0.6667, 0.6667, 0.2351], ["N", 0.8333, 1.0, 0.2351], ["N", 0.6667, 0.1667, 0.2351], ["N", 0.8333, 0.5, 0.2351], ["N", 0.0, 0.8333, 0.2351], ["N", 1.0, 0.3333, 0.2351], ["H", 0.3333, 1.0, 0.2569], ["H", 0.1667, 0.1667, 0.2569], ["H", 0.3333, 0.5, 0.2569], ["H", 0.5, 0.8333, 0.2569], ["H", 0.6667, 0.6667, 0.2569], ["H", 0.6667, 0.1667, 0.2569], ["H", 0.8333, 0.5, 0.2569], ["H", 0.0, 0.8333, 0.2569], ["H", 1.0, 0.3333, 0.2569], ["O", 0.843, 0.6745, 0.9618], ["Sc", 0.6788, 0.0119, 0.9355], ["O", 0.5347, 0.8366, 0.848], ["O", 0.7381, 0.8481, 0.7962], ["O", 0.4991, 0.5071, 0.6356], ["O", 0.0871, 0.9966, 0.9113], ["O", 0.5464, 0.9243, 0.7977], ["O", 0.1698, 0.8189, 0.962], ["O", 0.1911, 0.1264, 0.8561], ["O", 0.8357, 0.7764, 0.9114], ["O", 0.3664, 0.3465, 0.9121], ["O", 0.165, 0.32, 0.9558], ["Zr", 0.3581, 0.8557, 0.8219], ["Sc", 0.3359, 0.8185, 0.9359], ["Zr", 0.0899, 0.1587, 0.8254], ["O", 0.3854, 0.0846, 0.9057], ["O", 0.6643, 0.2196, 0.9177], ["O", 0.4295, 0.2059, 0.9661], ["Sc", 0.098, 0.6356, 0.8832], ["Sc", 0.8349, 0.5145, 0.6595], ["O", 0.0468, 0.7951, 0.8647], ["Sc", 0.4196, 0.6923, 0.7126], ["O", 0.254, 0.6668, 0.8512], ["Zr", 0.8893, 0.6811, 0.7199], ["O", 0.5171, 0.627, 0.9083], ["O", 0.8472, 0.053, 0.9109], ["Sc", 0.5055, 0.0155, 0.7614], ["Zr", 0.1789, 0.909, 0.774], ["Sc", 0.1326, 0.4974, 0.66], ["O", 0.7205, 0.5712, 0.6887], ["Zr", 0.5531, 0.7523, 0.7766], ["O", 0.7306, 0.5073, 0.7428], ["Sc", 0.7823, 0.3772, 0.7637], ["O", 0.3615, 0.3143, 0.7409], ["O", 0.9196, 0.4475, 0.8683], ["O", 0.3236, 0.0041, 0.6838], ["O", 0.5741, 0.3124, 0.8762], ["O", 0.376, 0.6114, 0.7963], ["O", 0.1795, 0.7646, 0.8004], ["Zr", 0.9625, 0.9944, 0.7126], ["O", 0.5053, 0.8388, 0.7448], ["O", 0.0257, 0.0312, 0.6364], ["O", 0.8063, 0.653, 0.6369], ["O", 0.7103, 0.1348, 0.8509], ["Sc", 0.5572, 0.4679, 0.7191], ["O", 0.8493, 0.8292, 0.7411], ["O", 0.6651, 0.3401, 0.639], ["O", 0.6675, 0.831, 0.6384], ["O", 0.9574, 0.5699, 0.6948], ["O", 0.0715, 0.0003, 0.7983], ["Sc", 0.9113, 0.9852, 0.7733], ["Sc", 0.8395, 0.2131, 0.7155], ["O", 0.8554, 0.1437, 0.9609], ["Sc", 0.7782, 0.4175, 0.8994], ["O", 0.5028, 0.5916, 0.6943], ["O", 0.8969, 0.1293, 0.8085], ["Sc", 0.6759, 0.6667, 0.9388], ["Zr", 0.5273, 0.4698, 0.8795], ["O", 0.9994, 0.9718, 0.9622], ["O", 0.1788, 0.8406, 0.6379], ["O", 0.2489, 0.5335, 0.7391], ["Zr", 0.0151, 0.794, 0.933], ["Zr", 0.3159, 0.4386, 0.7643], ["O", 0.2288, 0.3282, 0.8014], ["Sc", 0.6774, 0.0053, 0.662], ["O", 0.6707, 0.8365, 0.9582], ["Zr", 0.6331, 0.6512, 0.6587], ["O", 0.3233, 0.6514, 0.9608], ["Sc", 0.0879, 0.5646, 0.7249], ["Sc", 0.0071, 0.185, 0.6588], ["O", 0.342, 0.1499, 0.638], ["Sc", 0.1525, 0.9877, 0.6586], ["Zr", 0.0067, 0.1107, 0.9342], ["O", 0.15, 0.3534, 0.6368], ["O", 0.9048, 0.1031, 0.742], ["Zr", 0.8838, 0.3094, 0.8361], ["O", 0.333, 0.9956, 0.7417], ["O", 0.1468, 0.1267, 0.6898], ["O", 0.1929, 0.8167, 0.9078], ["O", 0.5157, 0.5842, 0.7525], ["O", 0.9331, 0.3905, 0.7404], ["O", 0.1176, 0.0302, 0.7436], ["Zr", 0.2164, 0.9903, 0.8792], ["O", 0.8677, 0.9523, 0.8506], ["O", 0.402, 0.5216, 0.8579], ["Zr", 0.7165, 0.9684, 0.8294], ["O", 0.4838, 0.2804, 0.6973], ["O", 0.9773, 0.8444, 0.6901], ["O", 0.505, 0.8506, 0.684], ["O", 0.5066, 0.9034, 0.9055], ["O", 0.4913, 0.5208, 0.9617], ["O", 0.3051, 0.6703, 0.6372], ["Zr", 0.488, 0.2619, 0.927], ["Zr", 0.2979, 0.1297, 0.7181], ["O", 0.0607, 0.7215, 0.7445], ["O", 0.8351, 0.1477, 0.6361], ["O", 0.9502, 0.597, 0.9147], ["O", 0.2383, 0.6614, 0.6916], ["O", 0.9872, 0.5064, 0.6366], ["O", 0.4989, 0.9715, 0.9601], ["O", 0.8401, 0.3847, 0.804], ["O", 0.3702, 0.012, 0.7942], ["O", 0.5024, 0.0022, 0.6389], ["O", 0.6703, 0.1633, 0.6849], ["Sc", 0.5463, 0.091, 0.8808], ["O", 0.2584, 0.6044, 0.9079], ["Zr", 0.333, 0.4995, 0.9338], ["Zr", 0.5163, 0.1848, 0.6642], ["Zr", 0.8664, 0.7921, 0.8697], ["O", 0.3713, 0.9779, 0.8552], ["O", 0.0147, 0.3369, 0.6873], ["O", 0.0767, 0.3315, 0.8436], ["Zr", 0.3339, 0.8307, 0.6634], ["Sc", 0.26, 0.4996, 0.831], ["O", 0.6466, 0.4739, 0.9194], ["Sc", 0.4293, 0.7115, 0.88], ["O", 0.6705, 0.1848, 0.749], ["O", 0.8458, 0.0484, 0.6876], ["O", 0.7065, 0.6107, 0.8611]]}, "definitions": "The barrier for holes is the channel's valence edge less the insulator's, and that for electrons is the insulator's conduction edge less the channel's. By our own rule, the glass's valence edge passes over one filled level for every 20 anions, which in oxides usually puts it 0.2 to 0.7 eV under the highest, and with nitrogen can put it further. Its conduction edge passes over up to as many empty levels that are spread over fewer than ten atoms.", "run_times": ["r²SCAN and HSE06 on the channel's crystal (4 atoms): 11 s on 16 vCPUs (Intel Xeon).", "melt, quench and vibrations of the glass with PET-MAD, 6 runs (99 atoms): 992 to 1,340 s each on 4 vCPUs (Intel Xeon).", "r²SCAN relaxation of the glass in the DFT code, 6 runs (99 atoms): 78 to 622 s each on 16 vCPUs (AMD EPYC, Intel Xeon).", "levels of the glass in the DFT code, once with HSE06 and twice with dielectric-dependent PBE0, 6 runs (99 atoms): 232 to 508 s each on 16 vCPUs (AMD EPYC, Intel Xeon).", "melt and quench of the insulator on the channel with PET-MAD, 10 runs (287 atoms): 849 to 1,214 s each on 16 vCPUs (AMD EPYC, Intel Xeon).", "r²SCAN relaxation of the stack in the DFT code, 10 runs (377 atoms): 338 to 1,812 s each on 16 vCPUs (AMD EPYC, Intel Xeon)."]}